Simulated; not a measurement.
{"formula": "La4SiO8", "space_group": "Pnma", "property": "point defect", "of": {"defect": "As on Si's site"}, "method": {"name": "r²SCAN supercell at one k-point, searched from several starting structures in PBEsol, corrected for its size, and set against HSE06's band edges", "program": "VASP 6.6.1, with our DFT code for the band edges and the permittivity, and pydefect 0.10.1 for the correction"}, "notes": ["Charges from +1 to −3 were calculated, in a supercell of 104 atoms whose images lie 9.6 Å apart. There, at one mean-value k-point, away from Γ, VASP relaxed 20 defect structures with PBEsol, and then, with r²SCAN, the best at each charge that the defect held. A relaxation stops, often at its first step in the second functional, once it is predicted to gain under 4 meV more in the first or 8 meV in the second, and that gain is counted. One that runs out of steps may have up to 50 meV left. The size correction (after Kumagai and Oba) uses a static permittivity of 15.2 to 19.7 by axis.", "The remaining notes are on the crystal's structure and ground state.", "The gap in r²SCAN is typically 20 to 30% too narrow, by our tests."], "caution": "Some of these results are doubtful; see the notes after them.", "structure": {"cell": {"a": 18.127, "b": 7.642, "c": 5.795}, "sites": [["La", "4c", 0.0095, 0.25, 0.0124], ["La", "4c", 0.2185, 0.25, 0.0275], ["La", "8d", 0.1053, 0.0085, 0.514], ["Si", "4c", 0.3082, 0.25, 0.4927], ["O", "4c", 0.1166, 0.25, 0.2592], ["O", "4c", 0.1246, 0.25, 0.7688], ["O", "4c", 0.3386, 0.25, 0.7605], ["O", "4c", 0.3764, 0.25, 0.3014], ["O", "8d", 0.0043, 0.5148, 0.26], ["O", "8d", 0.2409, 0.5747, 0.9328]], "relaxed_in": "r²SCAN", "starting_structure": "a guess, made by putting other elements into another crystal's structure, and relaxing or resizing it with learned potentials"}, "values": {"host_band_gap_eV": 5.7, "stable_charges": [1, -1, -3], "transition_levels": [{"charges": "+1/-1", "above_valence_band_eV": 3.11, "below_conduction_band_eV": 2.59}, {"charges": "-1/-3", "above_valence_band_eV": 4.28, "below_conduction_band_eV": 1.42}], "formation_energy_with_fermi_level_at_valence_band_top_eV": {"+1": -2.44, "0": 1.25, "-1": 3.78, "-2": 8.5, "-3": 12.34}, "formation_energy_with_fermi_level_in_mid_gap_eV": 0.41, "growth_for_these_energies": {"favours_the_defect": "most", "chemical_potentials_from_elements_at_0_K_eV": {"As": -0.07, "Si": -5.06}, "in_equilibrium_with": ["solid La₂O₃ from the Materials Project", "solid La₃O₃(AsO₄) (structure by analogy)", "solid LaAsO₃ from the Materials Project"]}, "capture_of_a_carrier": {"charge_before": -3, "captures": "hole", "zero_phonon_line_eV": 3.83, "relaxation_energy_eV": 0.96, "mean_phonon_energy_meV": 56, "huang_rhys_factor": null, "classical_barrier_to_nonradiative_capture_eV": 2.16, "emission_peak_if_radiative_eV": 2.88, "emission_width_at_300_K_eV": 0.61}}, "ground_state": {"method": "r²SCAN", "program": "our DFT code", "energy_above_hull_meV_per_atom": 0, "magnetic_order": "none"}, "notes_on_the_results": {"notes": ["Aligned by the mean electrostatic potential, HSE06's valence-band top lies 0.66 eV below r²SCAN's, and its conduction-band bottom 0.48 eV above r²SCAN's, whose gap is 4.56 eV with the supercell's settings. Unless it is said below, a deep level stays put while those edges move, so its depth changes by that edge's shift.", "The level (+1/−1) takes more than one electron at once (negative U), and there the charge 0 lies 0.58 eV higher. The level (−1/−3) takes more than one electron at once (negative U), and there the charge −2 lies 0.45 eV higher.", "At a charge of +1, it has 4 O at 1.70 Å, where Si had 4 O at 1.65 Å. At a charge of −1, it has 3 O at 1.80 Å, where Si had 4 O at 1.65 Å (of which 1 O is now 2.77 Å away), and one O atom has moved 1.0 Å away from the defect's site. At a charge of −3, it has 2 O at 1.87 to 1.93 Å, where Si had 4 O at 1.65 Å (of which 2 O are now 2.57 to 3.18 Å away), and lies 0.7 Å off the site, and 2 O atoms have moved 0.9 to 1.0 Å away from the defect's site.", "At a charge of −3 the defect can capture a hole from the valence-band top, which frees 3.83 eV. The atoms then move, by 11.2 amu^½ Å in mass-weighted distance, and give 0.96 eV to phonons, so the emission peaks at 2.88 eV. Of that relaxation, 0.26 eV is the correction for the cell's size, mostly for the ions' polarisation beyond it. The motion and its forces are only those within the cell. By the forces that set off that motion, the phonons' mean energy is 56 meV, and so the Huang–Rhys factor is 17. That makes the band 0.55 eV wide at half its height in the cold, and 0.61 eV at 300 K. The two states' parabolas cross 2.2 eV up, which is the classical barrier to capture without light. Any error in HSE06's gap passes into these energies. This capture is at the level (−2/−3), 3.83 eV above the valence-band top and 1.87 eV below the conduction-band bottom. That isn't among the levels above, since the state at a charge of −2 misses being stable by 0.45 eV where it comes nearest. In that state, with one unpaired electron and 54% of the atoms' spin on one As, it has 2 O at 1.83 Å, where Si had 4 O at 1.65 Å (of which 2 O are now 2.60 to 2.67 Å away), and lies 0.4 Å off the site, and one O atom has moved 1.0 Å away from the defect's site. Stiff modes rule the phonons' mean energy, and far softer ones the atoms' motion, so that Huang–Rhys factor can't be trusted. The hole is taken from its band's edge, though by this method it first traps itself in this crystal, by 0.85 eV, which would lower the zero-phonon line by as much. In our tests in GaN, this method's emission peaks were 0.15 to 0.9 eV too low.", "Much of the conduction-band bottom lies on La, whose 4f levels r²SCAN misplaces, so the defect's levels are less sure than usual.", "O₂ is taken as no richer than at 1000 K and 1 bar, and all else is at 0 K. With the Fermi level less than 2.44 eV above the valence-band top, or less than 1.92 eV below the conduction-band bottom, its energy is below zero, so it would form until it had pushed the Fermi level back.", "Only the nearest neighbours are listed, so longer bonds may be left out. HSE06 often makes so wide a gap too narrow, by a few tenths of an eV or, in the widest, by over 2 eV, so levels may lie further from one edge or both than is given, and one just inside the true gap may be missed. The edges' error also passes into the formation energies of charged states, and of those with a shallow or localised carrier."], "on_the_method": {"known_error": "Twenty donors' levels were 0.15 eV from measured ones on average, but the seven deeper than 0.1 eV were 0.4 off and the worst 1.4; formation energies were 0.5 eV off for Schottky and Frenkel pairs, nearly all in halides, and a like calculation of neutral oxygen vacancies was 0.8 eV off."}}, "run_times": {"this_property": ["Our DFT code, r²SCAN single point (52 atoms, 12 k-points): 14 s on 4 vCPUs (AMD EPYC).", "Our DFT code, HSE06 single point with band energies (52 atoms, 8 k-points, bands at 2 k-points): 5.4 min on 32 vCPUs (AMD EPYC).", "Our DFT code, r²SCAN single point with band energies (52 atoms, 30 k-points, bands at 4 k-points): 11 s on 16 vCPUs (AMD EPYC).", "Our DFT code, r²SCAN DFPT Γ-point phonons, permittivity and Born charges with their ground state (52 atoms, 12 k-points, further k-points of its own for the field's response): 3.9 min on 16 vCPUs (Intel Xeon).", "pydefect, finite-size charge corrections, 24 runs: 2 to 4 s each on 4 vCPUs, summing to 64 s.", "Its runs, timed or not, include those on the perfect crystal, and any on an element, but not those behind its hull of competing phases."]}}